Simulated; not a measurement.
{"material": "PbHfO₃/Sr₀.₅Ca₀.₅HfO₃ on PbHfO₃(001)", "family": "junctions of perovskite oxides", "design": {"substrate": "PbHfO3", "face": "001", "first": "PbHfO3", "second": "Sr0.5Ca0.5HfO3"}, "junction": "PbHfO₃/Sr₀.₅Ca₀.₅HfO₃ on PbHfO₃(001)", "structure": "perovskite", "substrate": "PbHfO₃", "face": "(001)", "method": {"program": "dft", "version": "0.2.0 for most permittivities and relaxations of superlattices", "settings": "PAW at 520 eV. Each layer is relaxed in r²SCAN as a strained bulk crystal. Its band edges are those of a dielectric-dependent hybrid, which is PBE0 with its share of exact exchange set once to the inverse of the layer's electronic permittivity in r²SCAN. r²SCAN adds the shifts from a finer k-mesh and from spin–orbit coupling. The potentials at the atoms of an r²SCAN superlattice line up the two layers, whose middles are held while the interfaces relax, and the barriers are the mean of its two interfaces'."}, "check_against_measurements": {"summary": "The barrier for holes was compared with five measured junctions (Schafranek et al., 2011; Treske et al., 2015; Baniecki et al., 2017; Kim et al., 2019; Hoffmann et al., 2026), which are too few for a verdict. Two of the five are photoemission values that their authors think 0.3 and 0.4 eV too small, and two more junctions were left out since laboratories disagree. Its mean error was 0.58 eV in a value, more than the measured values' mean size of 0.34 eV, and 0.43 eV in a change between two junctions, which beats predicting no change (0.73 eV) only through one of the five. Two barriers calculated as 1.1 eV were measured as 0.16 and 0.30 eV, and one calculated as −0.54 eV as 0.15 eV. HSE06, which hadn't been chosen beforehand, did better on the same five, with 0.37 eV in a value and 0.16 eV in a change. The barrier for electrons did worse than predicting no change, with a mean error of 1.2 eV on six junctions, whose values were derived from valence offsets and gaps, or from tunnelling fits that their authors call underestimates (Kim et al., 2017 and 2019; Cho et al., 2021). Alloys and the gaps are unchecked.", "properties": {"barrier for holes": {"bar": "missed, with too few cases, an error in a change of 0.43 eV, against a bar of 0.35 and 0.73 for predicting no change, and an error in a value of 0.58 eV, against a bar of 0.17", "least_change_taken_as_resolved": "0.75 eV"}}, "failed": {"barrier for electrons": "an error in a change of 0.83 eV, against a bar of 0.13 and 0.27 for predicting no change"}}, "warnings": "An alloy is one small ordered cell, the interfaces are undoped, and the atoms don't vibrate. Whether a layer could be grown, or would relax its strain, separate or take another structure, is untested. Each bulk layer keeps a centre of inversion, so a ferroelectric is calculated unpolarised. The superlattice's free planes can polarise. In five junctions with a titanate, barring their moves in the plane changed the r²SCAN line-up by up to 0.05 eV. Relaxed in the DFT code's r²SCAN, eleven alloys' lattice constants lay from 0.1% below to 0.8% above the interpolated ones, so an alloy's strains can be out by that much. Two B cations in equal amounts are in rock-salt order, whose gap may be far from a random alloy's. The layers share an AO plane at one interface and a BO₂ plane at the other, and the barriers are the mean of the two. Those planes leave no charge even where the cations' valences differ, so any electron gas is left out.", "definitions": "The barrier for electrons is the second layer's conduction edge less the first's, and that for holes is the first's valence edge less the second's. Of the four methods, the last is the result, and the only one that the check against measurements speaks of. The substrate only sets the lattice in the plane. Strain is positive under tension, against a lattice that in an alloy is interpolated linearly between calculated ones.", "barriers_from_the_first_layer_into_the_second_eV": {"r²SCAN": {"electrons": 1.031, "holes": 0.587}, "HSE06": {"electrons": 1.247, "holes": 0.888}, "dielectric-dependent hybrid": {"electrons": 1.461, "holes": 1.23}, "that hybrid with spin–orbit coupling": {"electrons": 1.775, "holes": 1.191}}, "calculated_alignment": "straddling (type I)", "layers": [{"material": "PbHfO₃", "is_an_ordered_model_of_an_alloy": false, "strains_along_the_cell_vectors_in_the_plane_percent": [0.0, 0.0], "principal_strains_in_the_plane_percent": [0.0, 0.0], "strain_along_the_growth_percent": -0.1, "mean_bonds_A": {"Hf–O": 2.089}, "mean_B_O_B_angles_degrees": {"in the plane": 159.4, "across the plane": 159.1}, "electronic_permittivity_r2scan": 5.77, "share_of_exact_exchange": 0.173, "orbitals_of_the_edges_r2scan": {"valence": {"O 2p": 0.765, "Pb 6s": 0.226}, "conduction": {"O 2s": 0.151, "O 2p": 0.065, "Hf 5s": 0.009, "Hf 6s": 0.007, "Hf 5d": 0.074, "Pb 6p": 0.692}}, "gap_eV": {"r²SCAN": 3.124, "HSE06": 3.696, "dielectric-dependent hybrid": 3.843, "that hybrid with spin–orbit coupling": 3.484}, "structure_before_relaxing_A": {"symbols": ["O", "O", "O", "O", "O", "O", "O", "O", "O", "O", "O", "O", "Hf", "Hf", "Hf", "Hf", "Pb", "Pb", "Pb", "Pb"], "cell": [[5.814, 0.0, 0.0], [0.0, 5.814, 0.0], [0.0, 0.0, 8.222]], "positions": [[1.30815, 1.59885, -0.205556], [4.21515, 1.30815, 0.205556], [1.59885, 4.50585, -0.205556], [4.50585, 4.21515, 0.205556], [0.290692, 0.0, 2.0555], [2.616308, 2.907, 2.0555], [1.30815, 1.59885, 4.316556], [4.21515, 1.30815, 3.905444], [1.59885, 4.50585, 4.316556], [4.50585, 4.21515, 3.905444], [-0.290692, 0.0, 6.1665], [3.197692, 2.907, 6.1665], [0.0, 0.0, 0.0], [2.907, 2.907, 0.0], [0.0, 0.0, 4.111], [2.907, 2.907, 4.111], [2.907, 0.0, 2.0555], [0.0, 2.907, 2.0555], [2.907, 0.0, 6.1665], [0.0, 2.907, 6.1665]]}, "structure_after_relaxing_A": {"symbols": ["O", "O", "O", "O", "O", "O", "O", "O", "O", "O", "O", "O", "Hf", "Hf", "Hf", "Hf", "Pb", "Pb", "Pb", "Pb"], "cell": [[5.814, 0.0, 0.0], [0.0, 5.814, 0.0], [0.0, 0.0, 8.213996]], "positions": [[1.283316, 1.622323, 7.927614], [4.190316, 1.284677, 0.286381], [1.623684, 4.529323, 7.927614], [4.530684, 4.191677, 0.286381], [0.377226, 0.03562, 2.053499], [2.529774, 2.94262, 2.053499], [1.283316, 1.622323, 4.393379], [4.190316, 1.284677, 3.820616], [1.623684, 4.529323, 4.393379], [4.530684, 4.191677, 3.820616], [5.436774, -0.03562, 6.160497], [3.284226, 2.87138, 6.160497], [0.0, -0.0, 0.0], [2.907, 2.907, 0.0], [0.0, -0.0, 4.106998], [2.907, 2.907, 4.106998], [2.946276, -0.061024, 2.053499], [-0.039276, 2.845976, 2.053499], [2.867724, 0.061024, 6.160497], [0.039276, 2.968024, 6.160497]]}}, {"material": "Sr₀.₅Ca₀.₅HfO₃", "is_an_ordered_model_of_an_alloy": true, "strains_along_the_cell_vectors_in_the_plane_percent": [1.82, 1.82], "principal_strains_in_the_plane_percent": [1.82, 1.82], "strain_along_the_growth_percent": -0.89, "mean_bonds_A": {"Hf–O": 2.098}, "mean_B_O_B_angles_degrees": {"in the plane": 153.9, "across the plane": 150.0}, "electronic_permittivity_r2scan": 4.08, "share_of_exact_exchange": 0.245, "orbitals_of_the_edges_r2scan": {"valence": {"O 2p": 0.984, "Hf 5p": 0.007, "Hf 4f": 0.008}, "conduction": {"O 2p": 0.026, "Hf 5d": 0.973}}, "gap_eV": {"r²SCAN": 4.743, "HSE06": 5.83, "dielectric-dependent hybrid": 6.533, "that hybrid with spin–orbit coupling": 6.45}, "structure_before_relaxing_A": {"symbols": ["O", "O", "O", "O", "O", "O", "O", "O", "O", "O", "O", "O", "Hf", "Hf", "Hf", "Hf", "Sr", "Ca", "Sr", "Ca"], "cell": [[5.814, 0.0, 0.0], [0.0, 5.814, 0.0], [0.0, 0.0, 7.98901]], "positions": [[1.30815, 1.59885, -0.199704], [4.21515, 1.30815, 0.199704], [1.59885, 4.50585, -0.199704], [4.50585, 4.21515, 0.199704], [0.29073, 0.0, 1.997252], [2.61627, 2.907, 1.997252], [1.30815, 1.59885, 4.194209], [4.21515, 1.30815, 3.7948], [1.59885, 4.50585, 4.194209], [4.50585, 4.21515, 3.7948], [-0.29073, 0.0, 5.991757], [3.19773, 2.907, 5.991757], [0.0, 0.0, 0.0], [2.907, 2.907, 0.0], [0.0, 0.0, 3.994505], [2.907, 2.907, 3.994505], [2.907, 0.0, 1.997252], [0.0, 2.907, 1.997252], [2.907, 0.0, 5.991757], [0.0, 2.907, 5.991757]]}, "structure_after_relaxing_A": {"symbols": ["O", "O", "O", "O", "O", "O", "O", "O", "O", "O", "O", "O", "Hf", "Hf", "Hf", "Hf", "Sr", "Ca", "Sr", "Ca"], "cell": [[5.814, 0.0, 0.0], [0.0, 5.814, 0.0], [0.0, 0.0, 8.004221]], "positions": [[1.221164, 1.687896, 7.58624], [4.144258, 1.237034, 0.288711], [1.669742, 4.576966, 7.71551], [4.592836, 4.126104, 0.417981], [0.451102, 0.2611, 2.001055], [2.355639, 2.948901, 2.001055], [1.221164, 1.687896, 4.420092], [4.144258, 1.237034, 3.7134], [1.669742, 4.576966, 4.290822], [4.592836, 4.126104, 3.584129], [5.362898, -0.2611, 6.003166], [3.458361, 2.865099, 6.003166], [0.0, -0.0, -0.0], [2.907, 2.907, -0.0], [0.0, -0.0, 4.002111], [2.907, 2.907, 4.002111], [2.938458, -0.185244, 2.001055], [-0.039499, 2.692915, 2.001055], [2.875542, 0.185244, 6.003166], [0.039499, 3.121085, 6.003166]]}}], "superlattice": {"thicknesses_A": {"PbHfO₃": 22.6, "Sr₀.₅Ca₀.₅HfO₃": 26.0}, "atoms_held": [1, 3, 6, 8, 11, 14, 17, 20, 23, 26, 29, 31, 34, 36, 39, 42, 45, 48, 51, 53, 56, 59, 63, 66, 70, 73, 76, 79, 82, 85, 89, 92, 95, 98, 102, 105, 108, 111, 115, 118], "structure_before_relaxing_A": {"symbols": ["O", "O", "O", "O", "O", "O", "O", "O", "O", "O", "O", "O", "O", "O", "O", "O", "O", "O", "O", "O", "O", "O", "O", "O", "O", "O", "O", "O", "O", "O", "O", "O", "O", "Hf", "Hf", "Hf", "Hf", "Hf", "Hf", "Hf", "Hf", "Hf", "Hf", "Hf", "Pb", "Pb", "Pb", "Pb", "Pb", "Pb", "Pb", "Pb", "Pb", "Pb", "Pb", "O", "O", "O", "O", "O", "O", "O", "O", "O", "O", "O", "O", "O", "O", "O", "O", "O", "O", "O", "O", "O", "O", "O", "O", "O", "O", "O", "O", "O", "O", "O", "O", "O", "O", "O", "O", "O", "O", "O", "Hf", "Hf", "Hf", "Hf", "Hf", "Hf", "Hf", "Hf", "Hf", "Hf", "Hf", "Hf", "Hf", "Sr", "Sr", "Sr", "Ca", "Ca", "Ca", "Sr", "Sr", "Sr", "Sr", "Ca", "Ca", "Ca"], "cell": [[5.814, 0.0, 0.0], [0.0, 5.814, 0.0], [0.0, 0.0, 48.602207]], "positions": [[1.283316, 1.622323, 48.315825], [1.283316, 1.622323, 7.927614], [1.283316, 1.622323, 16.14161], [4.190316, 1.284677, 8.500377], [4.190316, 1.284677, 16.714373], [1.623684, 4.529323, 48.315825], [1.623684, 4.529323, 7.927614], [1.623684, 4.529323, 16.14161], [4.530684, 4.191677, 8.500377], [4.530684, 4.191677, 16.714373], [0.377226, 0.03562, 2.053499], [0.377226, 0.03562, 10.267495], [0.377226, 0.03562, 18.481491], [2.529774, 2.94262, 2.053499], [2.529774, 2.94262, 10.267495], [2.529774, 2.94262, 18.481491], [1.283316, 1.622323, 4.393379], [1.283316, 1.622323, 12.607375], [1.283316, 1.622323, 20.821371], [4.190316, 1.284677, 3.820616], [4.190316, 1.284677, 12.034612], [4.190316, 1.284677, 20.248608], [1.623684, 4.529323, 4.393379], [1.623684, 4.529323, 12.607375], [1.623684, 4.529323, 20.821371], [4.530684, 4.191677, 3.820616], [4.530684, 4.191677, 12.034612], [4.530684, 4.191677, 20.248608], [5.436774, 5.77838, 6.160497], [5.436774, 5.77838, 14.374493], [3.284226, 2.87138, 6.160497], [3.284226, 2.87138, 14.374493], [3.284226, 2.87138, 22.588489], [0.0, 0.0, 0.0], [0.0, 0.0, 8.213996], [0.0, 0.0, 16.427992], [2.907, 2.907, 8.213996], [2.907, 2.907, 16.427992], [0.0, 0.0, 4.106998], [0.0, 0.0, 12.320994], [0.0, 0.0, 20.53499], [2.907, 2.907, 4.106998], [2.907, 2.907, 12.320994], [2.907, 2.907, 20.53499], [2.946276, 5.752976, 2.053499], [2.946276, 5.752976, 10.267495], [2.946276, 5.752976, 18.481491], [5.774724, 2.845976, 2.053499], [5.774724, 2.845976, 10.267495], [5.774724, 2.845976, 18.481491], [2.867724, 0.061024, 6.160497], [2.867724, 0.061024, 14.374493], [0.039276, 2.968024, 6.160497], [0.039276, 2.968024, 14.374493], [0.039276, 2.968024, 22.588489], [1.221164, 1.687896, 24.171563], [1.221164, 1.687896, 32.175784], [1.221164, 1.687896, 40.180005], [4.144258, 1.237034, 24.878255], [4.144258, 1.237034, 32.882476], [4.144258, 1.237034, 40.886697], [4.144258, 1.237034, 0.288711], [1.669742, 4.576966, 24.300833], [1.669742, 4.576966, 32.305054], [1.669742, 4.576966, 40.309275], [4.592836, 4.126104, 25.007525], [4.592836, 4.126104, 33.011746], [4.592836, 4.126104, 41.015967], [4.592836, 4.126104, 0.417981], [0.451102, 0.2611, 26.590599], [0.451102, 0.2611, 34.59482], [0.451102, 0.2611, 42.599041], [2.355639, 2.948901, 26.590599], [2.355639, 2.948901, 34.59482], [2.355639, 2.948901, 42.599041], [1.221164, 1.687896, 29.009636], [1.221164, 1.687896, 37.013857], [1.221164, 1.687896, 45.018078], [4.144258, 1.237034, 28.302944], [4.144258, 1.237034, 36.307165], [4.144258, 1.237034, 44.311386], [1.669742, 4.576966, 28.880366], [1.669742, 4.576966, 36.884587], [1.669742, 4.576966, 44.888808], [4.592836, 4.126104, 28.173673], [4.592836, 4.126104, 36.177894], [4.592836, 4.126104, 44.182115], [5.362898, 5.5529, 22.588489], [5.362898, 5.5529, 30.59271], [5.362898, 5.5529, 38.596931], [5.362898, 5.5529, 46.601152], [3.458361, 2.865099, 30.59271], [3.458361, 2.865099, 38.596931], [3.458361, 2.865099, 46.601152], [0.0, 0.0, 24.589544], [0.0, 0.0, 32.593765], [0.0, 0.0, 40.597986], [2.907, 2.907, 24.589544], [2.907, 2.907, 32.593765], [2.907, 2.907, 40.597986], [2.907, 2.907, -0.0], [0.0, 0.0, 28.591655], [0.0, 0.0, 36.595876], [0.0, 0.0, 44.600097], [2.907, 2.907, 28.591655], [2.907, 2.907, 36.595876], [2.907, 2.907, 44.600097], [2.938458, 5.628756, 26.590599], [2.938458, 5.628756, 34.59482], [2.938458, 5.628756, 42.599041], [5.774501, 2.692915, 26.590599], [5.774501, 2.692915, 34.59482], [5.774501, 2.692915, 42.599041], [2.875542, 0.185244, 22.588489], [2.875542, 0.185244, 30.59271], [2.875542, 0.185244, 38.596931], [2.875542, 0.185244, 46.601152], [0.039499, 3.121085, 30.59271], [0.039499, 3.121085, 38.596931], [0.039499, 3.121085, 46.601152]]}, "structure_after_relaxing_A": {"symbols": ["O", "O", "O", "O", "O", "O", "O", "O", "O", "O", "O", "O", "O", "O", "O", "O", "O", "O", "O", "O", "O", "O", "O", "O", "O", "O", "O", "O", "O", "O", "O", "O", "O", "Hf", "Hf", "Hf", "Hf", "Hf", "Hf", "Hf", "Hf", "Hf", "Hf", "Hf", "Pb", "Pb", "Pb", "Pb", "Pb", "Pb", "Pb", "Pb", "Pb", "Pb", "Pb", "O", "O", "O", "O", "O", "O", "O", "O", "O", "O", "O", "O", "O", "O", "O", "O", "O", "O", "O", "O", "O", "O", "O", "O", "O", "O", "O", "O", "O", "O", "O", "O", "O", "O", "O", "O", "O", "O", "O", "Hf", "Hf", "Hf", "Hf", "Hf", "Hf", "Hf", "Hf", "Hf", "Hf", "Hf", "Hf", "Hf", "Sr", "Sr", "Sr", "Ca", "Ca", "Ca", "Sr", "Sr", "Sr", "Sr", "Ca", "Ca", "Ca"], "cell": [[5.814, 0.0, 0.0], [0.0, 5.814, 0.0], [0.0, 0.0, 48.602207]], "positions": [[1.253108, 1.632227, 48.189502], [1.283316, 1.622323, 7.927614], [1.279142, 1.627159, 16.127921], [4.190316, 1.284677, 8.500377], [4.195392, 1.29161, 16.700044], [1.57717, 4.48654, 48.249717], [1.623684, 4.529323, 7.927614], [1.616815, 4.525167, 16.152572], [4.530684, 4.191677, 8.500377], [4.531122, 4.193932, 16.705497], [0.295649, -0.128391, 2.04409], [0.377226, 0.03562, 10.267495], [0.353053, 0.139477, 18.477159], [2.618831, 2.74697, 2.044968], [2.529774, 2.94262, 10.267495], [2.519361, 2.810981, 18.472263], [1.365282, 1.532923, 4.409733], [1.283316, 1.622323, 12.607375], [1.315683, 1.593019, 20.846327], [4.204586, 1.28149, 3.870235], [4.190316, 1.284677, 12.034612], [4.188472, 1.288559, 20.2642], [1.544729, 4.440511, 4.39531], [1.623684, 4.529323, 12.607375], [1.624687, 4.534503, 20.804855], [4.514464, 4.194167, 3.856292], [4.530684, 4.191677, 12.034612], [4.503667, 4.222895, 20.243921], [5.434975, 5.713076, 6.163489], [5.436774, 5.77838, 14.374493], [3.289249, 2.81035, 6.162962], [3.284226, 2.87138, 14.374493], [3.273403, 2.82551, 22.564734], [0.002837, 0.057923, -0.02507], [0.0, 0.0, 8.213996], [0.002092, -0.011332, 16.420981], [2.907, 2.907, 8.213996], [2.912705, 2.927088, 16.423289], [0.008404, 0.043224, 4.119302], [0.0, 0.0, 12.320994], [0.008107, -0.037304, 20.530475], [2.902107, 2.946627, 4.115477], [2.907, 2.907, 12.320994], [2.912255, 2.946623, 20.52343], [2.979438, 6.039584, 2.070262], [2.946276, 5.752976, 10.267495], [2.969111, 5.897132, 18.491302], [5.744244, 3.154772, 2.049101], [5.774724, 2.845976, 10.267495], [5.804245, 2.755885, 18.460737], [2.875084, 0.16714, 6.157322], [2.867724, 0.061024, 14.374493], [0.034009, 3.072965, 6.158887], [0.039276, 2.968024, 14.374493], [0.066619, 2.784905, 22.574483], [1.313834, 1.620619, 24.277085], [1.221164, 1.687896, 32.175784], [1.220886, 1.688725, 40.174922], [4.226912, 1.303011, 24.925643], [4.144258, 1.237034, 32.882476], [4.142694, 1.239064, 40.883898], [4.11054, 1.199764, 0.200595], [1.716659, 4.602938, 24.345455], [1.669742, 4.576966, 32.305054], [1.667828, 4.578175, 40.305813], [4.581943, 4.163036, 25.011991], [4.592836, 4.126104, 33.011746], [4.590393, 4.128962, 41.016903], [4.558354, 4.13609, 0.25125], [0.453119, 0.243905, 26.604017], [0.451102, 0.2611, 34.59482], [0.45274, 0.267918, 42.593427], [2.353992, 2.953686, 26.604576], [2.355639, 2.948901, 34.59482], [2.34909, 2.95382, 42.593673], [1.223307, 1.685316, 29.00855], [1.221164, 1.687896, 37.013857], [1.208795, 1.702541, 45.011972], [4.153491, 1.241571, 28.306987], [4.144258, 1.237034, 36.307165], [4.13655, 1.241405, 44.29434], [1.673426, 4.57642, 28.898198], [1.669742, 4.576966, 36.884587], [1.666726, 4.585839, 44.880779], [4.596194, 4.122114, 28.178041], [4.592836, 4.126104, 36.177894], [4.588271, 4.132281, 44.190848], [5.41416, 5.897377, 22.572166], [5.358634, 5.549413, 30.597466], [5.362898, 5.5529, 38.596931], [5.367538, 5.58026, 46.589728], [3.462123, 2.861175, 30.597219], [3.458361, 2.865099, 38.596931], [3.445106, 2.841589, 46.590667], [0.01987, -0.05449, 24.608036], [0.0, 0.0, 32.593765], [-0.001072, 0.002825, 40.595005], [2.928842, 2.906034, 24.617693], [2.907, 2.907, 32.593765], [2.904683, 2.908095, 40.594772], [2.890318, 2.954725, -0.027614], [0.000954, -0.010319, 28.599975], [0.0, 0.0, 36.595876], [-0.000944, 0.014327, 44.590664], [2.908788, 2.91173, 28.598859], [2.907, 2.907, 36.595876], [2.897277, 2.908956, 44.591262], [2.938193, 5.655411, 26.588788], [2.938458, 5.628756, 34.59482], [2.936759, 5.628295, 42.593341], [5.771425, 2.648037, 26.611125], [5.774501, 2.692915, 34.59482], [5.767675, 2.699116, 42.601305], [2.882968, 0.152241, 22.542998], [2.876523, 0.189257, 30.597732], [2.875542, 0.185244, 38.596931], [2.880739, 0.184886, 46.598442], [0.040931, 3.117517, 30.595763], [0.039499, 3.121085, 38.596931], [0.02569, 3.16527, 46.603264]]}}, "run_times": ["r²SCAN relaxation of a strained layer in the DFT code, 4 runs (20 atoms): 67 to 125 s each on 16 vCPUs (AMD EPYC, Intel Xeon).", "r²SCAN bands and permittivity of a strained layer in the DFT code, 2 runs (20 atoms): 128 to 290 s each on 16 vCPUs (Intel Xeon).", "r²SCAN, HSE06, dielectric-dependent hybrid and spin–orbit levels of a strained layer in the DFT code, 2 runs (20 atoms): 186 to 195 s each on 16 vCPUs (AMD EPYC).", "r²SCAN relaxation of the superlattice (120 atoms): 365 s on 16 vCPUs (AMD EPYC)."]}